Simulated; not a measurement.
{"formula": "PtTe2", "space_group": "P6_3mc", "property": "plasma frequency and Fermi velocity", "method": {"name": "r²SCAN+rVV10", "program": "The DFT code and BoltzTraP2 26.3.1", "known_error": "In our tests on 28 metals, its plasma frequencies missed the measured ones by 13% in the median and were mostly too high, most of all in the magnets Fe and FeSn, at 1.7 and 2.6 times the measured."}, "notes": ["BoltzTraP2 interpolated the bands from 280 irreducible k-points. The sums over the Fermi surface are at 300 K, without spin–orbit coupling. The plasma frequency is Drude's, unscreened. All electrons are taken to have one mean free path λ, which isn't calculated. Correlations that make electrons heavier are left out."], "values": {"plasma_frequency_eV": 2.33, "rms_fermi_velocity_1e5_m_per_s": 4.21, "resistivity_times_mean_free_path_1e-16_ohm_m2": 40.6, "lowest_plasma_frequency_eV": 2.29, "highest_plasma_frequency_eV": 2.42, "resistivity_times_mean_free_path_along_best_axis_1e-16_ohm_m2": 40.5, "resistivity_times_mean_free_path_along_worst_axis_1e-16_ohm_m2": 40.7}, "measured": ["Measured on PtTe2 (P-3m1): plasma energy 3.43 eV (in the basal plane, 10 K, Drude-Lorentz fit to infrared conductivity)."], "structure": {"cell": {"a": 3.996, "c": 11.446}, "sites": [["Pt", "2b", "1/3", "2/3", 0], ["Te", "2a", 0, 0, 0.1216], ["Te", "2b", "1/3", "2/3", 0.3792]], "relaxed_in": "r²SCAN+rVV10", "starting_structure": "a calculated one from the Open Quantum Materials Database"}, "ground_state": {"method": "r²SCAN+rVV10", "program": "dft", "energy_above_hull_meV_per_atom": 13, "magnetic_order": "none"}, "notes_on_the_results": {"notes": ["The plasma frequency is 2.29 eV in the ab plane and 2.42 along c, with a root mean square of 2.33. On their own k-mesh, these sums have 0.31 states per eV and atom at the Fermi level.", "The resistivity times λ is 40.7 × 10⁻¹⁶ Ω m² in the ab plane and 40.5 along c, with a harmonic mean of 40.6.", "The remaining notes are on the crystal's structure and ground state.", "The crystal lies 13 meV per atom above another structure of this formula, a measured one (COD 1537197) in space group P-3m1."]}, "run_times": {"this_property": ["r²SCAN+rVV10 single point with band energies (6 atoms, 400 k-points, bands at 57 k-points): 20 s on 4 vCPUs (AMD EPYC).", "r²SCAN+rVV10 single point with band energies, 4 runs (6 atoms, 400 k-points): from 12 s (bands at 132 k-points) to 50 s (bands at 320 k-points) on 16 vCPUs, summing to 89 s.", "BoltzTraP2, band interpolation and Boltzmann transport, 3 runs (6 atoms, 5 bands): from 3 s (132 irreducible k-points) to 4 s (280 irreducible k-points) on 4 vCPUs (Intel Xeon), summing to 11 s.", "Together these used 26 vCPU-minutes."]}}